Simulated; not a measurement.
{"subject": "Segregation of P to the coincidence interface of Ir(111) with N-terminated WC-type TaN(0001)", "series": ["Guests at the coincidence interface of Ir(111) with N-terminated WC-type TaN(0001), in which the guest changes", "P at the interfaces of Ir (fcc), in which the other material or the faces that meet changes"], "method": "Plane-wave PAW r²SCAN, at a cutoff of 570 eV, with no spin–orbit coupling, zero-point energy or entropy. The periodic cell has 184 sites and one guest for every 1.02 nm² of the interface, 10.9 Å from its images. Its size is fixed, and its second interface, whose atoms are held, is 12.8 Å away across the Ir. The learned potential PET-MAD proposed forms at the interface from 106 starts. r²SCAN relaxed 7 of those forms, mostly the likeliest to be lowest. The perfect crystal, in a cell of 108 sites, was searched likewise. The starts had the guest both on sites and in holes, and an atom that it replaces goes to the perfect crystal. A guest beside a vacancy wasn't tried, and a large one may lie lower there. Nor was it tried on the sites of the TaN or inside that, where it may lie lower. Relaxations ran to 0.015 eV/Å, looser than the program's default, on 4 k-points with a Gaussian smearing of 0.25 eV. Each energy is a single point on 25 k-points, at a smearing of 0.15 eV, with a search for lower electronic states, extrapolated to no smearing. In those the program solves a few k-points and interpolates to the rest, which isn't its default, and the search's trials take a coarser mesh. The other cells' meshes are about as dense. The other methods are such single points on r²SCAN's lowest structures, scaled to their own volume of Ir: PBEsol (480 eV, lengths × 0.9959) and RPBE (480 eV, lengths × 1.011). Neighbours are an element's atoms up to 1.25 times as far as its nearest. A segregation energy is a form's energy less that of the guest's lowest form in the perfect crystal, so a negative one means that the interface binds it. Whether the guest would dissolve or precipitate isn't tested.", "known_errors": "In our tests on 6 cases at interfaces, twice the area moved the lowest segregation energy by 0.04 eV on average (8% of the mean size, and at most 0.11 eV), and the change in the work of separation by 0.07 eV on average (8% of the mean size, and at most 0.18 eV). Harder searches on other potentials found a form over 0.05 eV lower, in the bulk or at the interface, in none of 20 random cases, and on the faces in 4 of 20. None of those tests had a compound wire or SiO2. ", "lab_check": "Too few measurements could be compared to pass or fail our segregation energies at interfaces. Against the only one, a loosely measured enthalpy at Al's interface with Al₂O₃, r²SCAN bound the guest too weakly, by 57% of the measured size.", "clean_interface": {"method": "r²SCAN", "surface_cells_of_wire_and_partner": [16, 13], "angle_between_their_shortest_lattice_vectors_deg": 13.9, "wire_strain_percent": 0, "partner_principal_strains_percent": [2.7, 2.7], "wire_thickness_A": 12.8, "partner_thickness_A": 10.0, "wire_atoms_in_a_full_layer": 16, "wire_atoms_added_at_the_interface": -3, "wires_outer_layers": [{"atoms": 13, "spacing_from_the_partners_first_layer_A": 1.84}], "pairs_across_the_interface": {"Ir-N": {"shortest_A": 1.97, "within_2.54_A": {"pairs_per_nm2": 12.7, "mean_A": 1.99}}, "Ir-Ta": {"shortest_A": 3.02, "within_3.73_A": {"pairs_per_nm2": 28.3, "mean_A": 3.42}}}, "work_of_separation_J_m2": 2.95, "parted_face": "The faces keep the interface's own arrangement or number of atoms, so they aren't both perfect.", "work_of_adhesion_against_a_perfect_face_J_m2": 2.29, "work_of_parting_one_layer_within_the_wire_J_m2": 4.73, "found_by": "learned potentials' searches over translations and the number of the wire's atoms, with the lowest forms relaxed in r²SCAN. The orientation and termination were chosen, and the interface was kept sharp."}, "in_the_perfect_crystal": [{"form": "in place of Ir", "r²SCAN": {"site_without_the_guest": {"neighbours": "12 Ir at a mean 2.72 Å", "Voronoi_volume_A3": 14.2}, "guest_off_that_site_A": 0.43, "guest_to_neighbours_A": {"Ir": [2.42, 2.43, 2.44, 2.45, 2.72, 2.74, 2.75, 2.76]}, "guest_Voronoi_volume_A3": 14.0, "largest_move_of_the_host_A": 0.03, "guest_Bader_charge_e": 0.17}}, {"form": "interstitial", "r²SCAN": {"nearest_site_of_the_clean_cell_A": 1.92, "guest_to_neighbours_A": {"Ir": [2.18, 2.18, 2.18, 2.18, 2.18, 2.18]}, "guest_Voronoi_volume_A3": 10.3, "largest_move_of_the_host_A": 0.26, "guest_Bader_charge_e": 0.82, "above_the_lowest_eV": 1.87}}], "at_the_interface": [{"form": "in place of Ir, 0.8 Å from the plane", "such_places_per_nm2": 0.98, "r²SCAN": {"site_without_the_guest": {"neighbours": "1 N at a mean 1.97 Å and 7 Ir at a mean 2.69 Å", "Voronoi_volume_A3": 15.5}, "guest_off_that_site_A": 0.79, "guest_to_neighbours_A": {"N": [1.68], "Ir": [2.23, 2.28, 2.31]}, "guest_Voronoi_volume_A3": 14.4, "largest_move_of_the_host_A": 0.25, "guest_Bader_charge_e": 1.12, "segregation_energy_eV": -2.62}}, {"form": "in place of Ir, 0.8 Å from the plane (the roomiest site)", "such_places_per_nm2": 0.98, "r²SCAN": {"site_without_the_guest": {"neighbours": "1 N at a mean 2.02 Å and 6 Ir at a mean 2.71 Å", "Voronoi_volume_A3": 15.9}, "guest_off_that_site_A": 0.96, "guest_to_neighbours_A": {"N": [1.67], "Ir": [2.18, 2.27]}, "guest_Voronoi_volume_A3": 16.2, "largest_move_of_the_host_A": 0.24, "guest_Bader_charge_e": 1.14, "segregation_energy_eV": -2.48}}, {"form": "in place of Ir, 0.8 Å from the plane", "such_places_per_nm2": 0.98, "r²SCAN": {"site_without_the_guest": {"neighbours": "1 N at a mean 1.98 Å and 8 Ir at a mean 2.73 Å", "Voronoi_volume_A3": 14.3}, "guest_off_that_site_A": 0.94, "guest_to_neighbours_A": {"N": [1.67], "Ir": [2.22, 2.28, 2.28]}, "guest_Voronoi_volume_A3": 13.2, "largest_move_of_the_host_A": 0.34, "guest_Bader_charge_e": 1.15, "segregation_energy_eV": -2.36}}, {"form": "interstitial, 1.4 Å from the plane", "such_places_per_nm2": 0.98, "r²SCAN": {"nearest_site_of_the_clean_cell_A": 2.25, "guest_to_neighbours_A": {"Ir": [2.37, 2.38, 2.41, 2.44, 2.46, 2.46], "N": [2.83, 2.94, 3.09]}, "guest_Voronoi_volume_A3": 13.8, "largest_move_of_the_host_A": 0.22, "guest_Bader_charge_e": 0.23, "segregation_energy_eV": -2.21}}, {"form": "interstitial, 1.3 Å from the plane", "such_places_per_nm2": 0.98, "r²SCAN": {"nearest_site_of_the_clean_cell_A": 2.12, "guest_to_neighbours_A": {"Ir": [2.24, 2.27, 2.3, 2.33, 2.4], "N": [2.79, 2.81, 3.19]}, "guest_Voronoi_volume_A3": 14.0, "largest_move_of_the_host_A": 0.35, "guest_Bader_charge_e": 0.4, "segregation_energy_eV": -2.18}}, {"form": "interstitial, 1.4 Å from the plane", "such_places_per_nm2": 0.98, "r²SCAN": {"nearest_site_of_the_clean_cell_A": 2.17, "guest_to_neighbours_A": {"Ir": [2.26, 2.28, 2.35, 2.36, 2.42, 2.65], "N": [2.84, 3.01, 3.29]}, "guest_Voronoi_volume_A3": 13.5, "largest_move_of_the_host_A": 0.25, "guest_Bader_charge_e": 0.31, "segregation_energy_eV": -2.17}}, {"form": "in place of Ir, 1.0 Å from the plane (the tightest site)", "such_places_per_nm2": 0.98, "r²SCAN": {"site_without_the_guest": {"neighbours": "1 N at a mean 1.98 Å and 9 Ir at a mean 2.71 Å", "Voronoi_volume_A3": 13.3}, "guest_off_that_site_A": 0.57, "guest_to_neighbours_A": {"N": [1.7]}, "guest_Voronoi_volume_A3": 12.9, "largest_move_of_the_host_A": 0.08, "guest_Bader_charge_e": 0.88, "segregation_energy_eV": -1.55}}], "lowest_form": {"segregation_energy_eV": {"r²SCAN": -2.62, "PBEsol": -2.42, "RPBE": -2.41}, "agreement": "The methods agree on the sign. In r²SCAN, PBEsol and RPBE the interface binds the guest. They span 0.21 eV, or 8% of the largest."}, "cohesion": {"method": "The cell is parted between its two materials by 13 Å of vacuum, with a dipole correction, and relaxed. The change in the work of separation is the guest's energy on the faces less that in its lowest form at the interface (Rice and Wang's measure), so a positive one strengthens it and a negative one embrittles it. This is ideal brittle parting, with no plasticity, and it matters only as far as the guest gathers there. r²SCAN relaxed 6 of the potential's forms on the faces. Some places that would also draw an added Ir atom out of the perfect crystal aren't counted for an added guest. The two materials stay joined at the cell's second interface.", "lab_check": "This sort missed its lab check, of the sign of a guest's effect on adhesion. With the guest in the lowest form that counted on either face, r²SCAN (in some cases r²SCAN+rVV10) had the right sign in 12 of 13 cases where it lowers a measured adhesion, and in 6 of 11 where it raises one (3 of 11 before we found values on oxides' faces unsound, and stopped counting them). With the guest kept on the wire's face those were 9 of 13 and 9 of 11. Most of the measurements are loose, and a bare face can be far more reactive than a real one.", "doubts": ["Some of these results are doubtful; see the notes after them."], "with_the_guest_on_the_face_of_the_wire": {"form": "added, 1.7 Å beyond the outermost plane of the face of Ir", "r²SCAN": {"guest_to_neighbours_A": {"Ir": [2.28, 2.28, 2.31]}, "largest_move_of_the_host_A": 0.13, "guest_Bader_charge_e": 0.19, "change_in_work_function_eV": -0.01, "segregation_energy_eV": -3.56}, "change_in_work_of_separation_eV_per_guest": {"r²SCAN": -0.94, "PBEsol": -0.9, "RPBE": -0.89}, "at_this_coverage": {"r²SCAN": {"J_m2": -0.15, "percent_of_the_clean_work": -5.0}}, "agreement": "The methods agree on the sign. In r²SCAN, PBEsol and RPBE it lowers the work of separation of the interface. They span 0.05 eV, or 5% of the largest."}, "with_the_guest_on_the_face_of_the_other_material": {"form": "added, 1.1 Å beyond the outermost plane of the face of TaN", "r²SCAN": {"guest_to_neighbours_A": {"N": [1.75, 1.75, 1.75]}, "largest_move_of_the_host_A": 0.3, "guest_Bader_charge_e": 2.17, "change_in_work_function_eV": -0.28, "segregation_energy_eV": -2.35}, "change_in_work_of_separation_eV_per_guest": {"r²SCAN": 0.27, "PBEsol": 0.12, "RPBE": 0.44}, "at_this_coverage": {"r²SCAN": {"J_m2": 0.04, "percent_of_the_clean_work": 1.4}}, "agreement": "The methods agree on the sign. In r²SCAN, PBEsol and RPBE it raises the work of this parting, which isn't the easiest. They span 0.32 eV, or 73% of the largest."}, "notes_on_the_results": {"doubts": ["So its faces are metastable, and the value of a guest that disturbs them is unsure by up to about 0.5 eV."]}}, "structure": {"about": "The lowest form at the interface, relaxed in r²SCAN, in Å, from the guest outwards. The interface is normal to z.", "cell": [[10.875, 0.0, 0.0], [-5.437, 9.418, 0.0], [-0.442, 0.39, 22.833]], "atoms": "P 0.00 0.00 0.00; N -0.50 -0.03 1.61; Ir 1.12 -1.93 -0.13; Ir -0.64 -0.72 -2.07; Ir 2.16 0.78 -0.16; Ir 0.76 1.60 -2.33; N 2.40 0.63 1.81; Ir 0.70 3.09 -0.15; Ta 0.75 1.05 2.95; Ir 2.15 -0.78 -2.32; N 0.43 2.72 1.78; N 1.62 -2.38 1.72; Ta -0.06 -1.83 2.83; Ir -1.99 1.60 -2.29; Ta -2.18 0.35 2.80; Ir -2.03 2.97 -0.10; N -2.51 2.04 1.61; N -1.28 -3.08 1.68; N -3.40 -0.88 1.60; Ir -0.79 -3.84 -0.09; Ir 0.72 -3.15 -2.32; Ir 3.75 -1.50 -0.08; Ir -3.29 -0.71 -2.29; Ta 2.85 -1.13 2.86; Ir -2.01 -3.07 -2.24; N -0.49 -0.16 4.33; Ir 3.49 1.63 -2.32; Ta -1.31 3.24 2.85; Ir -4.40 -1.23 -0.09; Ir 0.77 0.03 -4.51; Ir -0.64 3.94 -2.27; Ir 3.41 3.21 -0.17; Ta -2.96 -2.54 2.83; Ir -1.93 0.04 -4.48; Ir 2.06 3.98 -2.29; Ta 3.72 1.76 2.91; N 2.46 0.57 4.38; Ir -0.61 -2.30 -4.48; N 3.31 3.43 1.80; N 4.52 -1.61 1.74; Ir -0.60 2.38 -4.51; Ta 1.63 3.95 2.92; Ir 3.46 -3.10 -2.28; N 1.62 -2.32 4.33; N 0.35 2.75 4.39; Ta 2.05 -4.03 2.87; N -2.58 2.02 4.32; Ir -4.64 1.66 -2.29; N -1.30 -3.04 4.32; Ir 4.89 -0.68 -2.29; Ir 2.11 -2.33 -4.50; Ir 2.12 2.40 -4.51; N -3.40 -0.89 4.32; Ta -4.21 2.48 2.82; Ir -3.31 3.98 -2.27; Ir 3.49 0.04 -4.52; Ir -4.68 3.37 -0.12; Ta -5.05 -0.43 2.85; Ta 0.77 1.05 5.77; N -5.55 1.25 1.74; Ir -5.93 0.96 -0.18; Ta -0.06 -1.84 5.73; Ir -3.31 -2.29 -4.49; N 3.72 -4.46 1.67; Ir -3.30 2.39 -4.51; Ir 4.56 -4.03 -0.08; Ta -2.15 0.33 5.74; N -4.62 4.19 1.68; Ir -4.66 0.05 -4.51; N 3.30 3.47 4.38; N 4.55 -1.62 4.34; Ta 2.87 -1.12 5.73; Ir 0.76 -4.67 -4.52; Ta 4.99 -3.31 2.86; Ta -1.31 3.22 5.76; Ir -1.97 -4.65 -4.49; Ir -0.59 0.82 -6.74; Ir 0.76 -1.55 -6.74; Ta -2.98 -2.57 5.74; Ir 4.83 -2.31 -4.50; Ta 3.72 1.78 5.76; Ir 2.11 0.81 -6.72; N -5.48 1.28 4.35; Ir -1.94 -1.54 -6.71; N -0.50 -0.14 7.15; Ta 1.62 3.95 5.78; Ir 6.15 -3.04 -2.26; N 3.72 -4.51 4.34; Ta 2.03 -4.02 5.73; Ir 3.48 -4.66 -4.50; Ir 0.76 3.19 -6.72; Ir -3.30 0.83 -6.71; Ta -4.24 2.50 5.74; N 2.46 0.58 7.14; Ir -6.06 3.98 -2.30; N -4.65 4.19 4.34; N 1.60 -2.32 7.11; Ta -5.07 -0.40 5.73; Ir -1.95 3.18 -6.74; N 0.37 2.74 7.19; Ir 3.47 -1.54 -6.74; Ir -0.59 -3.90 -6.73; N -1.33 -3.04 7.13; N -2.57 2.02 7.18; Ir -6.02 2.40 -4.52; N 6.73 -3.84 1.76; N -3.40 -0.88 7.15; Ir 2.13 -3.90 -6.74; Ir 3.47 3.18 -6.69; Ta 4.97 -3.30 5.74; Ir 7.32 -3.87 -0.13; Ir 4.85 0.83 -6.73; Ta -6.29 4.67 2.86; N 4.55 -1.61 7.12; N 3.30 3.47 7.16; Ta 0.81 1.08 8.66; Ir -4.66 3.16 -6.73; Ta -0.07 -1.81 8.61; N 6.64 -3.79 4.37; Ta -2.16 0.34 8.67; Ir 6.19 -4.65 -4.50; Ir -0.60 -0.79 -8.95; N -5.48 1.30 7.14; Ir 0.76 1.59 -8.94; Ta 2.87 -1.12 8.58; Ir 4.84 -3.88 -6.74; N 3.70 -4.52 7.14; Ir 2.10 -0.77 -8.96; Ir 6.19 -1.51 -6.72; Ir -1.94 1.61 -8.95; Ta -1.32 3.22 8.66; Ta -3.00 -2.59 8.63; N -4.66 4.20 7.14; Ir 0.78 -3.14 -8.95; Ta 3.74 1.78 8.62; Ir -3.33 -0.72 -8.95; Ir -1.95 -3.09 -8.92; Ta 1.64 3.93 8.67; Ta 2.00 -4.00 8.59; Ir 3.44 1.60 -8.93; Ta -6.33 4.68 5.75; N -0.42 -0.10 9.78; Ir -0.56 3.99 -8.94; Ta -4.26 2.53 8.65; Ir 2.12 3.98 -8.90; Ta -5.07 -0.43 8.61; N 2.57 0.54 9.74; N 1.62 -2.25 9.72; Ir 3.50 -3.10 -8.97; Ir 4.83 -0.72 -8.96; Ir -4.68 1.62 -8.98; N 0.40 2.75 9.89; N -1.31 -2.95 9.79; Ir -3.28 3.94 -8.96; N -2.64 2.07 9.86; N -3.45 -0.97 9.79; N 6.64 -3.79 7.15; Ta 4.94 -3.32 8.61; Ir 7.56 -3.86 -6.71; N 4.51 -1.66 9.72; Ir 0.68 -0.08 -11.20; Ir -1.95 0.05 -11.07; N -5.45 1.21 9.76; Ir 6.21 -3.05 -8.94; N 3.61 -4.47 9.74; Ir -0.54 2.37 -11.12; Ir -6.01 3.94 -8.90; Ir -0.58 -2.49 -11.18; Ir 2.02 2.41 -11.15; Ir 2.13 -2.40 -11.13; Ir 3.38 0.04 -11.12; N -4.70 4.34 9.78; Ta -6.35 4.71 8.62; Ir -3.27 -2.19 -11.21; Ir -3.19 2.35 -11.25; Ir -1.94 -4.67 -10.99; Ir -4.75 0.16 -11.19; Ir 0.85 -4.83 -11.14; Ir 4.86 -2.26 -11.13; N 6.52 -3.85 9.79; Ir 3.61 -4.69 -11.14; N -7.46 3.43 9.83; Ir -6.20 2.43 -11.13; Ir 6.32 -4.55 -11.11"}, "run_times": ["relaxations with the learned potential PET-MAD, which propose the guest's sites, 3 runs (108 to 184 atoms): 138 to 697 s each on 16 vCPUs (AMD EPYC).", "r²SCAN relaxation, 3 runs (108 to 109 atoms): 135 to 470 s each on 8 vCPUs (AMD EPYC).", "r²SCAN single point, with a search for lower electronic states, in the DFT code, 9 runs (108 to 185 atoms): 302 to 4,474 s each on 16 vCPUs (AMD EPYC, Intel Xeon, Intel Xeon 6975P-C).", "r²SCAN single point, with a search for lower electronic states, in the DFT code, 3 runs (108 to 184 atoms): 38 to 321 s each on one H200.", "PBEsol stresses of the perfect crystal, for its lattice, in the DFT code (1 atoms): 5 s on 16 vCPUs (AMD EPYC).", "PBEsol single point, with a search for lower electronic states, in the DFT code, 4 runs (108 to 184 atoms): 21 to 45 s each on one H200.", "RPBE stresses of the perfect crystal, for its lattice, in the DFT code (1 atoms): 5 s on 16 vCPUs (AMD EPYC).", "RPBE single point, with a search for lower electronic states, in the DFT code, 4 runs (108 to 184 atoms): 22 to 53 s each on one H200.", "r²SCAN relaxation, 15 runs (184 to 185 atoms): 391 to 1,580 s each on 16 vCPUs (AMD EPYC, Intel Xeon).", "PBEsol single point, with a search for lower electronic states, in the DFT code (184 atoms): 745 s on 16 vCPUs (AMD EPYC).", "RPBE single point, with a search for lower electronic states, in the DFT code (184 atoms): 1,012 s on 16 vCPUs (AMD EPYC).", "r²SCAN relaxation (184 atoms): 28 s on one H200.", "r²SCAN relaxation (184 atoms): 24 s on one H100.", "r²SCAN single point, with a search for lower electronic states, in the DFT code, 4 runs (184 to 185 atoms): 189 to 443 s each on one H100.", "PBEsol single point, with a search for lower electronic states, in the DFT code, 3 runs (184 to 185 atoms): 50 to 62 s each on one H100.", "RPBE single point, with a search for lower electronic states, in the DFT code, 3 runs (184 to 185 atoms): 60 to 71 s each on one H100."]}